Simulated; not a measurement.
{"formula": "La2YHfAs4", "space_group": "P2/m", "property": "plasma frequency and Fermi velocity", "method": {"name": "r²SCAN+rVV10", "program": "The DFT code and BoltzTraP2 26.3.1", "known_error": "In our tests on 28 metals, its plasma frequencies missed the measured ones by 13% in the median and were mostly too high, most of all in the magnets Fe and FeSn, at 1.7 and 2.6 times the measured."}, "notes": ["BoltzTraP2 interpolated the bands from 732 irreducible k-points. The sums over the Fermi surface are at 300 K, without spin–orbit coupling. The plasma frequency is Drude's, unscreened. All electrons are taken to have one mean free path λ, which isn't calculated. Correlations that make electrons heavier are left out."], "structure": {"cell": {"a": 7.157, "b": 4.124, "c": 7.212, "beta": 109.13}, "sites": [["La", "1a", 0, 0, 0], ["La", "1e", 0.5, 0.5, 0], ["Y", "1f", 0, 0.5, 0.5], ["Hf", "1g", 0.5, 0, 0.5], ["As", "2m", 0.2531, 0, 0.7279], ["As", "2n", 0.2687, 0.5, 0.2779]], "relaxed_in": "r²SCAN+rVV10", "starting_structure": "a calculated one from the Alexandria database"}, "values": {"plasma_frequency_eV": 3.69, "rms_fermi_velocity_1e5_m_per_s": 7.47, "resistivity_times_mean_free_path_1e-16_ohm_m2": 27.1, "lowest_plasma_frequency_eV": 3.62, "highest_plasma_frequency_eV": 3.77, "resistivity_times_mean_free_path_along_best_axis_1e-16_ohm_m2": 26.2, "resistivity_times_mean_free_path_along_worst_axis_1e-16_ohm_m2": 28.1}, "ground_state": {"method": "r²SCAN+rVV10", "program": "dft", "energy_above_hull_meV_per_atom": 20, "magnetic_order": "none"}, "notes_on_the_results": {"notes": ["The plasma frequency is 3.77 eV along b, 3.68 along c and 3.62 normal to the bc plane, with a root mean square of 3.69. On their own k-mesh, these sums have 0.24 states per eV and atom at the Fermi level.", "The resistivity times λ is 26.2 × 10⁻¹⁶ Ω m² along b, 27.1 at 5° from the normal to the ab plane and 28.1 at 5° from a, with a harmonic mean of 27.1."]}, "run_times": {"this_property": ["r²SCAN+rVV10 single point with band energies, 5 runs (8 atoms, 240 k-points): from 12 s (bands at 113 k-points) to 23 s (bands at 732 k-points) on 16 vCPUs (AMD EPYC), summing to 83 s.", "BoltzTraP2, band interpolation and Boltzmann transport, 3 runs (8 atoms, 2 bands): from 4 s (113 irreducible k-points) to 5 s (732 irreducible k-points) on 4 vCPUs (AMD EPYC), summing to 13 s.", "Together these used 23 vCPU-minutes."]}}